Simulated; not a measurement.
{"formula": "Li4VI6F", "space_group": "Cm", "property": "effective masses", "method": {"name": "r²SCAN+U+rVV10 without spin–orbit coupling or phonons, as the bare bands' conductivity masses, averaged over each edge's carriers at 300 K", "program": "The DFT code and BoltzTraP2 26.3.1"}, "notes": ["A carrier's mass is the harmonic mean over directions.", "The distance to the next band is the least at one k-point, among the states within 0.1 eV of the edge.", "The masses are averaged over magnetic domains.", "Spin–orbit coupling on its heavy atoms can change the masses markedly.", "The moments are held in their order, which a real crystal may have lost at 300 K. Another order, even of nearly the same energy, can halve or double a heavy mass.", "Values are capped at 50 mₑ. A heavier mass is only rough, and the interpolation's noise can make it far too light.", "These masses can depend strongly on the U, and with the same U two codes differed by a quarter in one of our tests. Real carriers in such a crystal may hop as small polarons, which are left out.", "The remaining notes are on the crystal's structure and ground state.", "In our tests on five chlorides and bromides, the gap in r²SCAN with a U was up to 1.5 eV too narrow. We have tested no fluoride, whose gap may be several eV too narrow.", "With spin–orbit coupling a gap in r²SCAN+U+rVV10 is usually too narrow, so it needn't be nearer the real one than the gap without.", "r²SCAN+U+rVV10 can choose the wrong magnetic order, or give one to a crystal that really has none.", "With a U, an order of the d orbitals can distort a crystal far more than it really does."], "caution": "Some of these results are doubtful; see the notes after them.", "structure": {"cell": {"a": 13.402, "b": 8.089, "c": 7.874, "beta": 124.89}, "sites": [["Li", "2a", 0, 0, 0], ["Li", "2a", 0.1813, 0, 0.9131], ["Li", "4b", 0.2596, 0.1831, 0.3144], ["V", "2a", 0.4362, 0, 0.9144], ["I", "2a", 0.1923, 0, 0.5676], ["I", "2a", 0.6693, 0, 0.2676], ["I", "4b", 0.3767, 0.2485, 0.0899], ["I", "4b", 0.4852, 0.2408, 0.7181], ["F", "2a", 0.1743, 0, 0.1421]], "relaxed_in": "r²SCAN+U+rVV10 (U = 1 eV on V)", "starting_structure": "a calculated one, made by putting other elements into a structure from the Materials Project or the Crystallography Open Database and relaxing it with the learned potential PET-OMat"}, "values": {"electron_mass_mₑ": 15, "electron_masses_by_direction_mₑ": {"along a": 7.0, "along b": 18, "normal to the ab plane": "over 50"}, "electron_density_of_states_mass_mₑ": 9.0, "effective_density_of_conduction_states_at_300_K_per_cm3": 6.8e+20, "distance_to_the_next_conduction_band_of_its_spin_eV": 0.98, "hole_mass_mₑ": 1.7, "hole_masses_by_direction_mₑ": {"along b": 1.1, "along c": 1.5, "normal to the bc plane": 4.1}, "hole_density_of_states_mass_mₑ": 2.7, "effective_density_of_valence_states_at_300_K_per_cm3": 1.1e+20, "distance_to_the_next_valence_band_of_its_spin_eV": 0.02}, "ground_state": {"method": "r²SCAN+U+rVV10", "program": "dft", "energy_above_hull_meV_per_atom": 69, "magnetic_order": "antiferromagnetic", "kind_of_order_is_decided_in_this_method": false}, "notes_on_the_results": {"notes": ["Electrons: 7.04 mₑ along a, 18.5 along b and 400 normal to the ab plane, with a harmonic mean of 15.1. Their density-of-states mass, with all bands and valleys, is 9.03 mₑ. At the edge's own wavevector, the next band of its spin lies 1.17 eV higher. Among the states within 0.1 eV of the edge, that vertical distance falls to about 0.98 eV.", "The gap of these bands, 1.04 eV, is well under HSE06's, 1.94, but HSE06 can overstate the gaps of such compounds, so either may be the nearer.", "The magnetic cell is twice as large as the crystal's primitive cell. That folds the bands, so the next band can be the same one, brought from another wavevector.", "The remaining notes are on the crystal's structure and ground state.", "The crystal's relaxation began in space group F-43m with 12 atoms in the primitive cell, and didn't keep that symmetry.", "The magnetic order is undecided, since the lowest states are too close to rank with confidence. The spins lie 7.8 Å or more apart and hardly couple, so they would be paramagnetic at all but the lowest temperatures.", "The gap depends on the order: in r²SCAN+U+rVV10 and on the same k-points, another state, with a net moment of 2.0 μB per formula unit, has a gap that is 0.06 eV narrower.", "The ground state's band edges weren't searched for again with spin–orbit coupling, so its gap with that may be too wide."], "on_the_method": {"known_error": "We have no test on magnets or on bands as narrow as its electrons', whose masses depend strongly on the functional and the U, and whose real carriers often hop as small polarons."}}, "run_times": {"this_property": ["r²SCAN+U+rVV10 single point with band energies, 6 runs (24 atoms, 64 k-points, spin-polarised): from 71 s (bands at 46 k-points) to 13 min (bands at 320 k-points) on 16 vCPUs, summing to 37 min.", "BoltzTraP2, band interpolation and Boltzmann transport (24 atoms, 20 bands, 552 irreducible k-points): 7 s on 4 vCPUs (Intel Xeon).", "Together these used 9.8 vCPU-hours."]}}